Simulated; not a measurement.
{"formula": "MoSi2", "space_group": "P6_222", "property": "surface energy and band edges", "of": {"face": "(1 0 -1 0)", "terminations": ["Mo, with 2 Si at 0.65 Å beneath it as cut", "2 Si, with Si at 0.65 Å beneath it as cut"]}, "method": {"name": "r²SCAN on a slab, with HSE06 for the band edges that are marked so", "program": "dft", "known_error": "In our tests on ten faces, ionisation energies were on average 0.4 eV off in HSE06 and 0.8 in r²SCAN, and up to 1.1 and 1.7 too low (MgO), and seven faces' affinities 0.3 and 0.4 eV off on average, and up to 0.9 and 1.2; the surface energy is untested."}, "notes": ["The band edges given are the crystal's own.", "Broken Si–Si bonds may be left dangling, and a face that rebonds can have a far lower energy and other band edges.", "The surface stress is rough: in our test on one face of a metal, it went from 0.8 to 1.9 N/m with the mesh and the thickness.", "The cut breaks 29.9 Mo–Si (2.57 to 2.67 Å), 23.2 Si–Si (2.55 to 2.67 Å) and 6.6 Mo–Mo (3.17 Å) bonds per nm², for the two new faces together.", "The slab's two sides differ, so its energy and stress are their means, and any pair of numbers is in the order of the terminations.", "The slab is bare and stoichiometric. A learned potential (PET-OMat) chose its cut and starting positions, from which r²SCAN relaxed it, with its middle held. A reconstruction may have been missed.", "The remaining notes are on the crystal's structure and ground state.", "A real form can lie above another if it is made at high pressure or temperature. DFT can also misrank two forms, as r²SCAN puts rutile above anatase, and hcp Co above bcc.", "In an intermetallic compound, boride, carbide or silicide of a transition metal, the gap in r²SCAN can be too wide as well as too narrow."], "caution": "Some of these results are doubtful; see the notes after them.", "structure": {"cell": {"a": 4.584, "c": 6.576}, "sites": [["Mo", "3c", 0.5, 0, 0], ["Si", "6i", 0.1639, 0.3278, 0]], "relaxed_in": "r²SCAN", "starting_structure": "a calculated one from the Materials Project", "slab": {"atoms": 45, "thickness_A": 19.8, "surface_cell": {"a": 4.58, "b": 6.58, "gamma": 90.0}}}, "values": {"mean_surface_energy_J_per_m2": 2.43, "ionisation_energy_eV": [3.49, 4.39], "electron_affinity_eV": [3.33, 4.23], "ionisation_energy_hse06_eV": [3.52, 4.45], "electron_affinity_hse06_eV": [2.98, 3.91], "work_function_eV": [3.77, 4.67], "mean_tensile_surface_stress_averaged_over_directions_N_per_m": 2.8, "outer_atoms_move_out_from_slab_middle_A": [{"Mo": -0.19}, {"Si": -0.02}]}, "measured": ["Measured on MoSi2 (I4/mmm): work function 4.5 eV (approximate mid-value of reported values).", "Measured on MoSi2 (I4/mmm): work function 4.73 eV."], "ground_state": {"method": "r²SCAN", "program": "dft", "energy_above_hull_meV_per_atom": 30, "magnetic_order": "none"}, "notes_on_the_results": {"notes": ["The slab has no gap, because its faces have states of their own or charge passes between them. Moments or a larger reconstruction could open a gap and lower the energy.", "In the slab's middle the Fermi level lies 0.3 eV under the crystal's gap. In a thick crystal, charge would pass between the face and the inside and bend the bands, so the ionisation energy and the affinity may be too low by about as much.", "HSE06 was run on a mesh that is coarse for a slab with no gap, so its band edges are less sure.", "Another cut of this face gives 2.29 J/m², as the mean of its two sides.", "Another cut of this face gives 2.41 J/m².", "The remaining notes are on the crystal's structure and ground state.", "The crystal lies 30 meV per atom above another structure of this formula, a measured one (COD 1010282) in space group I4/mmm."]}, "run_times": {"this_property": ["The learned potential PET-OMat, first guess at the structure, which DFT may not use (9 atoms): 7 s on 4 vCPUs (AMD EPYC).", "The learned potential PET-OMat, screening and relaxations of candidate slabs, 3 runs (at most 128 atoms): from 55 s (1 face) to 3.0 min (14 faces) on 16 vCPUs, summing to 5.0 min.", "r²SCAN relaxation in a fixed cell, 2 runs (18 atoms, cell with vacuum): 17 s (64 k-points, 4 steps) and 19 s (25 k-points, 5 steps) on 4 vCPUs.", "r²SCAN relaxation in a fixed cell, 16 runs (cell with vacuum): from 14 s (27 atoms, 20 k-points, 5 steps) to 2.4 min (90 atoms, 25 k-points, 6 steps) on 16 vCPUs, summing to 16 min.", "r²SCAN single point, 9 runs: from 8 s (18 atoms, 25 k-points, cell with vacuum) to 1.9 min (9 atoms, 1,836 k-points) on 4 vCPUs, summing to 4.9 min.", "r²SCAN single point, 23 runs: from 16 s (54 atoms, 9 k-points, cell with vacuum) to 3.8 min (90 atoms, 60 k-points, cell with vacuum) on 16 vCPUs (AMD EPYC), summing to 30 min.", "HSE06 single point with band energies (9 atoms, 144 k-points, bands at 1 k-point): 22 s on 16 vCPUs (AMD EPYC).", "r²SCAN single point with band energies, 2 runs (9 atoms, bands at 1 k-point): 5 s (245 k-points) and 6 s (144 k-points) on 4 vCPUs (AMD EPYC).", "HSE06 single point, 6 runs (cell with vacuum): from 92 s (18 atoms, 25 k-points) to 23 min (36 atoms, 15 k-points) on 16 vCPUs (AMD EPYC), summing to 86 min.", "Together these used 37 vCPU-hours.", "These runs were for 6 cuts of its faces together."]}}